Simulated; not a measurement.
{"formula": "Zn3TeSe2", "space_group": "Cc", "property": "point defect", "of": {"defect": "Al on Zn's site", "site": ["Zn", "4a", 0, 0.0824, 0]}, "method": {"name": "r²SCAN+rVV10 supercell at one k-point, searched from several starting structures in PBEsol, corrected for its size, and set against HSE06's band edges", "program": "VASP 6.6.1, with our DFT code for the band edges and the permittivity, and pydefect 0.10.1 for the correction", "known_error": "Twenty donors' levels were 0.15 eV from measured ones on average, but the seven deeper than 0.1 eV were 0.4 off and the worst 1.4; formation energies were 0.5 eV off for Schottky and Frenkel pairs, nearly all in halides, and a like calculation of neutral oxygen vacancies was 0.8 eV off."}, "notes": ["Only the nearest neighbours are listed, so longer bonds may be left out.", "The remaining notes are on the crystal's structure and ground state.", "The gap in r²SCAN+rVV10 is typically 20 to 30% too narrow, by our tests.", "With spin–orbit coupling a gap in r²SCAN+rVV10 is usually too narrow, so it needn't be nearer the real one than the gap without."], "caution": "Some of these results are doubtful; see the notes after them.", "structure": {"cell": {"a": 7.088, "b": 12.278, "c": 7.086, "beta": 109.43}, "sites": [["Zn", "4a", 0, 0.0824, 0], ["Zn", "4a", 0.0215, 0.2409, 0.5016], ["Zn", "4a", 0.0264, 0.4066, 0.0202], ["Te", "4a", 0.3911, 0.0853, 0.1315], ["Se", "4a", 0.39, 0.2541, 0.6326], ["Se", "4a", 0.3912, 0.4172, 0.1319]], "relaxed_in": "r²SCAN+rVV10", "starting_structure": "a calculated one from the Alexandria database"}, "values": {"host_band_gap_eV": 2.27, "stable_charges": [1, 0], "transition_levels": [{"charges": "+1/0", "above_valence_band_eV": 2.25, "below_conduction_band_eV": 0.02, "kind": "shallow donor"}], "formation_energy_with_fermi_level_at_valence_band_top_eV": {"+1": -1.08, "0": 1.17, "-1": 3.9}, "formation_energy_with_fermi_level_in_mid_gap_eV": 0.06, "growth_for_these_energies": {"favours_the_defect": "most", "chemical_potentials_from_elements_at_0_K_eV": {"Al": -0.1, "Zn": 0.0}, "in_equilibrium_with": ["the phases into which the crystal would decompose, in its place", "elemental Zn", "solid ZnSe from the Materials Project", "solid ZnAl₂Se₄ from the Materials Project"]}}, "ground_state": {"method": "r²SCAN+rVV10", "program": "our DFT code", "energy_above_hull_meV_per_atom": 14, "magnetic_order": "none"}, "notes_on_the_results": {"notes": ["Charges from +1 to −1 were calculated, in a supercell of 48 atoms whose images lie 10.8 Å apart. There, at one mean-value k-point, away from Γ, VASP relaxed 14 defect structures with PBEsol, and then, with r²SCAN+rVV10, the best at each charge that the defect held. A relaxation stops, often at its first step in the second functional, once it is predicted to gain under 4 meV more in the first or 8 meV in the second, and that gain is counted. One that runs out of steps may have up to 50 meV left. The size correction (after Kumagai and Oba) uses a static permittivity of 9.8. Of three sites it is on the one that is lowest at a charge of +1, by 0.01 and 0.01 eV in PBEsol. Its other charges were started only there, and on another site its levels may differ.", "Aligned by the mean electrostatic potential, HSE06's valence-band top lies 0.29 eV below r²SCAN+rVV10's, and its conduction-band bottom 0.25 eV above r²SCAN+rVV10's, whose gap is 1.73 eV with the supercell's settings. These values leave out spin–orbit coupling, which narrows the ground state's gap by 0.16 eV. Unless it is said below, a deep level stays put while those edges move, so its depth changes by that edge's shift.", "The level (+1/0) is shallow: no deeper state of its electron was found by a search that began in PBEsol, and a hydrogen-like model with a calculated band mass of 0.13 free-electron masses binds it by roughly 0.019 eV. No negative state was found to be stable in the gap (though the crossing (+1/−1) lies only 0.22 eV inside the conduction band).", "At a charge of +1, it has 3 Se at 2.42 Å and 1 Te at 2.60 Å, where Zn had 3 Se at 2.46 Å and 1 Te at 2.61 Å.", "At a charge of −1 it or the atoms near it can rearrange, but the best such structure that was found misses being stable by 0.45 eV where it comes nearest: it has 3 Se at 2.49 to 2.57 Å and 2 Zn at 2.56 to 2.94 Å, where Zn had 3 Se at 2.46 Å and 1 Te at 2.61 Å (of which 1 Te is now 3.68 Å away), and lies 1.3 Å off the site.", "These energies put the crystal 14 meV per atom above its competing phases of other formulas, which is within the functional's error, so it is taken as level with them, which narrows the chemical potentials' range or fixes them.", "With the Fermi level less than 1.08 eV above the valence-band top its energy is below zero, so it would form until it had pushed the Fermi level back."]}, "run_times": {"this_property": ["Our DFT code, r²SCAN single point (12 atoms, 36 k-points): 19 s on 4 vCPUs (Intel Xeon Platinum 8259CL).", "Our DFT code, r²SCAN single point (12 atoms, 135 k-points): 13 s on 16 vCPUs (Intel Xeon).", "Our DFT code, r²SCAN single point with band energies (12 atoms, 36 k-points, bands at 64 k-points): 9 s on 16 vCPUs (AMD EPYC).", "Our DFT code, r²SCAN single point with band energies, 2 runs (12 atoms): 10 s (36 k-points, bands at 5 k-points) and 36 s (4×4×4 k-mesh, bands at 4 k-points) on 4 vCPUs.", "Our DFT code, HSE06 single point (12 atoms, 36 k-points): 76 s on 16 vCPUs (AMD EPYC).", "Our DFT code, r²SCAN DFPT Γ-point phonons, permittivity and Born charges with their ground state (12 atoms, 60 k-points, 6×6×6 k-mesh for the density and further k-points of its own for the field's response): 10 s on one H100 GPU.", "pydefect, finite-size charge corrections, 16 runs: 2 to 3 s each on 4 vCPUs, summing to 36 s.", "Its runs, timed or not, include those on the perfect crystal, and any on an element, but not those behind its hull of competing phases."]}}